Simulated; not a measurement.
{"formula": "Tl2Ca(CO3)2", "space_group": "R-3m", "property": "orbital make-up of the electronic states", "method": {"name": "r²SCAN+rVV10, with Löwdin's projections of the states", "program": "our DFT code", "known_error": "In our tests on 61 crystals, our DFT code and VASP agreed within 0.05 eV on a centre and 1 point on a share nine times in ten, but another choice of orbitals often changes a share by 10 to 60% of itself, and typically moves a centre by 0.1 eV, or by 0.3 for an early metal's d and 0.7 for a metal's p."}, "notes": ["Our DFT code projects the states on free atoms' orbitals, made orthogonal by Löwdin's method, and our own script averages over energy, so counts and shares are approximate.", "A shell's centre is the mean energy of the middle 80% of its filled states, over all its element's atoms, and its marks are the means around their 10% and 90% points. Its count includes its share of the bonds, so a formally empty shell has one too.", "What a shell has below the lowest energy that is counted, as in the 2s bands of N, O and F, is left out, so its count can be short.", "Energies are from the valence-band top, and states are counted down to −12 eV, or −17 for Tl 6s. A shell may have gaps between its marks, so its centre is a mean and needn't be a level. Weight in a distant band can pull a mark far out, and the centre too.", "The shares of the highest filled and the lowest empty state are means over any states that are degenerate with them. Those within 0.3 eV can differ, since a flatter band nearby can outweigh that state.", "The rest of the states lies in shells that aren't named, such as most elements' outer s, or in no orbital, as between the atoms. Most metals' empty p shells aren't projected on, so their neighbours' counts and shares take in part of that weight.", "The empty d shell of Ca is projected on for the shares, and not for the counts.", "The d shell of Ca is wide enough to take in part of the neighbours' states, so its weight in the filled states can be too high.", "These states are calculated without spin–orbit coupling, which would split Tl 6p.", "The remaining notes are on the crystal's structure and ground state.", "The gap in r²SCAN+rVV10 is typically 20 to 30% too narrow, by our tests.", "With spin–orbit coupling a gap in r²SCAN+rVV10 is usually too narrow, so it needn't be nearer the real one than the gap without."], "caution": "The crystal's structure or ground state is in some doubt; see the notes after the results.", "values": {"filled_shells": {"Tl 6s": {"electrons_per_atom": 1.8, "centre_eV": -2.79, "lower_mark_eV": -5.2, "upper_mark_eV": -0.4}, "Tl 6p": {"electrons_per_atom": 0.6, "centre_eV": -3.38, "lower_mark_eV": -7.4, "upper_mark_eV": -1.0}, "C 2p": {"electrons_per_atom": 1.4, "centre_eV": -6.0, "lower_mark_eV": -6.4, "upper_mark_eV": -5.4}, "O 2p": {"electrons_per_atom": 4.8, "centre_eV": -3.13, "lower_mark_eV": -7.0, "upper_mark_eV": -0.4}}, "shares_within_0.3_eV_of_the_valence_band_top_percent": {"O 2p": 85, "Tl 6s": 13, "Tl 6p": 1, "the rest": 1}, "shares_within_0.3_eV_of_the_conduction_band_bottom_percent": {"Tl 6p": 72, "O 2p": 8, "C 2p": 6, "Ca 3d": 3, "Tl 6s": 2, "the rest": 9}, "shares_of_the_highest_filled_state_percent": {"O 2p": 100}, "shares_of_the_lowest_empty_state_percent": {"Tl 6p": 70, "O 2p": 10, "C 2p": 5, "Tl 6s": 4, "Ca 3d": 1, "the rest": 10}}, "structure": {"cell": {"a": 5.451, "c": 18.586}, "sites": [["Tl", "6c", 0, 0, 0.211], ["Ca", "3a", 0, 0, 0], ["C", "6c", 0, 0, 0.4061], ["O", "18h", 0.1363, 0.8637, 0.5934]], "relaxed_in": "r²SCAN+rVV10", "starting_structure": "a calculated one, made by putting other elements into a structure from the Materials Project or the Crystallography Open Database and relaxing it with the learned potential PET-OMat"}, "ground_state": {"method": "r²SCAN+rVV10", "program": "our DFT code", "energy_above_hull_meV_per_atom": 0, "magnetic_order": "none"}, "notes_on_the_results": {"notes": ["The remaining notes are on the crystal's structure and ground state.", "The crystal's strongest bonds, judged by their lengths, formed layers before its relaxation, and now form a three-dimensional network."]}, "run_times": {"this_property": ["Our DFT code, r²SCAN+rVV10 single point with density of states, 2 runs (11 atoms, 6×6×6 k-mesh, 12×12×12 k-mesh for the density of states): 15 to 16 s each on 16 vCPUs (Intel Xeon).", "Of these, the runs added for the analysis of the shells (methods run: r²SCAN+rVV10) used 4.0 vCPU-minutes.", "Of these, the runs added for the analysis of the band edges (methods run: r²SCAN+rVV10) used 4.3 vCPU-minutes.", "A calculation may also rest on runs that weren't added for it."]}}